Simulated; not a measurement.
{"formula": "LaSb3O9", "space_group": "Cmcm", "property": "orbital make-up of the electronic states", "method": {"name": "r²SCAN, with Löwdin's projections of the states", "program": "our DFT code", "known_error": "In our tests on 61 crystals, our DFT code and VASP agreed within 0.05 eV on a centre and 1 point on a share nine times in ten, but another choice of orbitals often changes a share by 10 to 60% of itself, and typically moves a centre by 0.1 eV, or by 0.3 for an early metal's d and 0.7 for a metal's p."}, "notes": ["Our DFT code projects the states on free atoms' orbitals, made orthogonal by Löwdin's method, and our own script averages over energy, so counts and shares are approximate.", "A shell's centre is the mean energy of the middle 80% of its filled states, over all its element's atoms, and its marks are the means around their 10% and 90% points. Its count includes its share of the bonds, so a formally empty shell has one too.", "What a shell has below the lowest energy that is counted, as in the 2s bands of N, O and F, is left out, so its count can be short.", "Energies are from the valence-band top, and states are counted down to −12 eV, or −17 for Sb 5s. A shell may have gaps between its marks, so its centre is a mean and needn't be a level. Weight in a distant band can pull a mark far out, and the centre too.", "The shares of the highest filled and the lowest empty state are means over any states that are degenerate with them. Those within 0.3 eV can differ, since a flatter band nearby can outweigh that state.", "The rest of the states lies in shells that aren't named, such as most elements' outer s, or in no orbital, as between the atoms. Most metals' empty p shells aren't projected on, so their neighbours' counts and shares take in part of that weight.", "The d shell of La is wide enough to take in part of the neighbours' states, so its weight in the filled states can be too high.", "The f shell of La is empty in the free atom, so its count is mixed in from other states, and its weight in the filled states depends much on the projection.", "These states are calculated without spin–orbit coupling, which would split Sb 5p.", "The remaining notes are on the crystal's structure and ground state.", "The gap in r²SCAN is typically 20 to 30% too narrow, by our tests."], "values": {"filled_shells": {"La 5d": {"electrons_per_atom": 1.0, "centre_eV": -2.83, "lower_mark_eV": -5.4, "upper_mark_eV": -1.4}, "La 4f": {"electrons_per_atom": 0.2, "centre_eV": -1.96, "lower_mark_eV": -4.8, "upper_mark_eV": -0.8}, "Sb 5s": {"electrons_per_atom": 0.7, "centre_eV": -8.21, "lower_mark_eV": -9.6, "upper_mark_eV": -5.5}, "Sb 5p": {"electrons_per_atom": 1.1, "centre_eV": -4.77, "lower_mark_eV": -6.8, "upper_mark_eV": -2.8}, "O 2p": {"electrons_per_atom": 5.0, "centre_eV": -2.43, "lower_mark_eV": -6.0, "upper_mark_eV": -0.7}}, "shares_within_0.3_eV_of_the_valence_band_top_percent": {"O 2p": 98, "the rest": 1}, "shares_within_0.3_eV_of_the_conduction_band_bottom_percent": {"Sb 5s": 38, "O 2p": 26, "Sb 5p": 3, "La 5d": 1, "the rest": 31}, "shares_of_the_highest_filled_state_percent": {"O 2p": 99, "the rest": 1}, "shares_of_the_lowest_empty_state_percent": {"Sb 5s": 38, "O 2p": 24, "Sb 5p": 3, "La 5d": 1, "the rest": 34}}, "structure": {"cell": {"a": 6.556, "b": 8.894, "c": 11.816}, "sites": [["La", "4c", 0, 0.2552, 0.25], ["Sb", "4a", 0, 0, 0], ["Sb", "8f", 0, 0.3783, 0.5917], ["O", "4c", 0, 0.5607, 0.25], ["O", "8f", 0, 0.1638, 0.6151], ["O", "8f", 0, 0.3961, 0.074], ["O", "16h", 0.196, 0.112, 0.0984]], "relaxed_in": "r²SCAN", "starting_structure": "a measured one from the Crystallography Open Database"}, "ground_state": {"method": "r²SCAN", "program": "our DFT code", "energy_above_hull_meV_per_atom": 0, "magnetic_order": "none"}, "notes_on_the_results": {"notes": ["The remaining notes are on the crystal's structure and ground state.", "The crystal's relaxation began in space group P2_1/m with 26 atoms in the primitive cell, and ended within 0.03 Å of the higher symmetry of space group Cmcm."]}, "run_times": {"this_property": ["Our DFT code, r²SCAN single point with density of states (26 atoms, 75 k-points, 605-point k-mesh for the density of states): 49 s on 16 vCPUs (AMD EPYC)."]}}